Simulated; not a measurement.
{"material": "amorphous SiO₂/largely crystalline HfO₂ with an oxide layer of 50% Lu and 50% Tl", "family": "dipole layers between amorphous silica and largely crystalline hafnia", "design": {"dopant": "Tl", "codopant": "Lu", "share": 50}, "added_cations_1e14_per_cm2": {"Lu": 3.63, "Tl": 3.63}, "method": "Learned potentials made this structure. NEP89 quenched the two films, and PET-MAD relaxed them, and then, with every mass set to 25 u, melted the middle of the stack at 5000 K, held it at 3200 K for 4.5 ps, cooled it to 1400 K in 9 ps and then to 100 K, and relaxed it. r²SCAN at 500 eV (PAW, Γ point, dipole correction) then relaxed it for up to 12 steps, towards 0.12 eV/Å. Atoms tagged 0 stayed where the potentials put them, and those tagged 2 moved as one body. The undoped stacks' and crystalline oxides' values were calculated beforehand in the DFT code, with the same PAW files. A threshold shift is the vacuum step of a blank, which is the same stack with a layer of HfO₂, less this stack's.", "check_against_measurements": "This method missed its check: for six elements, differences between mean shifts were 0.32 V off, where 0.25 was allowed and predicting no change gives 0.44. That supports a large change's direction, and not its size. The other quantities are unchecked. No measured shift was compared for Lu. No measured shift was compared for Tl.", "limits": "There is no silicon channel, gate metal or fixed charge, and the layer was put at the interface by hand. The potentials have no explicit long-range electrostatics. PET-MAD's energies favour large dipoles more than r²SCAN's do, so it probably exaggerates differences between layers. The slab's free faces can set its gap. The melt's height is fixed by an assumed volume for each oxide, which the added thickness mostly repeats.", "note": "This is one small glass. Its step scatters from glass to glass by 0.6 to 1.2 V, depending on the layer, so only the mean of many is a prediction. A state's shares are as the DFT code divides it among the atoms, and another division would give other shares.", "zero_of_the_shifts": "The blank only adds HfO₂ to HfO₂, which should shift nothing, yet its vacuum step lies 0.26 ± 0.05 V from that of the stack with no layer, for an unknown cause. So the zero of these shifts is unsure by about that much, and those from the blank were mostly more negative than the measured ones.", "threshold_shift_of_all_cells_V": {"mean": -0.734, "standard_error": 0.084, "cells": 125, "mean_from_the_stack_with_no_layer": -0.454}, "r2SCAN": {"vacuum_step_hafnia_less_silica_eV": -1.328, "slab_gap_eV": 3.711, "highest_filled_state_shares": {"O": 0.9, "Si": 0.01, "Hf": 0.02, "Lu": 0.05, "Tl": 0.03}, "lowest_empty_state_shares": {"O": 0.36, "Si": 0.01, "Hf": 0.05, "Lu": 0.14, "Tl": 0.44}, "threshold_shift_V": -0.6, "largest_force_left_eV_per_angstrom": 0.427, "dopants": {"Lu": {"effective_coordination_number": 5.0, "oxygen_bond_angstrom": 2.186, "share_of_its_oxygens_on_Si": 0.42, "share_of_its_oxygens_on_Hf": 0.68}, "Tl": {"effective_coordination_number": 4.32, "oxygen_bond_angstrom": 2.733, "share_of_its_oxygens_on_Si": 0.65, "share_of_its_oxygens_on_Hf": 0.47}}, "Si_O_Si_bridges": 43, "oxygens_on_one_Si": 10, "O_O_bonds": 0}, "structure_from_the_learned_potentials": {"cell_angstrom": [10.5, 10.5, 29.0], "elements": "O O O O Si O O Si Si Si O O Si O O O O Si Si O O O O O Si Si O Si O O O O O Si Si Si O Si Si Si Si O O O O O O Si O O O O O O O O O O Si Si Si O O Si O O Si O O O Si O O O O O Hf O O Hf O O O O Hf O O O O O O O Hf O Hf O Hf O O Hf O O Hf Hf Hf Hf O Hf Hf O O Hf O O Hf O O O O O O Hf Hf O Hf O O O O O Hf Hf Hf O O Hf O Hf O O Hf O O O O Lu Lu Tl Tl O O Lu O O O Lu O Tl Tl O", "tags": "1011010000011000100100010110010101111111100011011001010111101110100100012111122221221221111122111222111211122112121221212111211212122222122112221111111111111111", "positions_angstrom": [[2.512, 6.629, 10.25], [8.428, 9.501, 7.366], [1.175, 2.565, 9.606], [3.037, 9.548, 18.059], [6.46, 1.243, 5.889], [7.003, 6.725, 11.661], [7.334, 5.438, 5.606], [0.918, 10.482, 6.403], [5.293, 10.36, 8.134], [8.407, 6.592, 6.065], [3.147, 2.494, 5.972], [8.995, 5.232, 12.48], [6.397, 7.983, 10.859], [2.041, 4.934, 5.942], [6.105, 4.55, 7.856], [6.341, 0.931, 7.482], [5.218, 0.093, 9.707], [0.314, 2.493, 8.216], [7.405, 8.448, 8.061], [1.751, 9.995, 10.146], [0.814, 1.424, 7.126], [8.409, 8.034, 5.234], [5.873, 8.886, 7.673], [4.632, 5.074, 10.157], [0.693, 5.272, 6.81], [5.06, 10.226, 12.466], [5.437, 1.263, 11.942], [3.574, 0.929, 6.018], [9.287, 2.164, 8.609], [5.319, 2.72, 9.62], [3.861, 0.274, 7.493], [3.541, 9.884, 12.082], [2.281, 0.068, 5.505], [0.552, 9.428, 9.212], [8.588, 9.367, 16.364], [0.084, 5.239, 11.965], [8.721, 7.838, 13.274], [1.041, 6.535, 9.604], [9.02, 1.216, 9.889], [7.959, 6.468, 12.958], [1.988, 10.263, 11.749], [7.872, 6.982, 7.557], [10.147, 10.115, 5.455], [5.003, 0.852, 5.219], [6.219, 9.255, 11.858], [0.24, 7.936, 9.693], [0.218, 3.897, 7.475], [5.867, 1.425, 10.376], [1.847, 1.404, 11.904], [9.927, 5.966, 6.039], [1.153, 6.205, 8.038], [4.933, 7.6, 10.314], [7.592, 0.254, 5.229], [1.003, 9.534, 12.768], [3.555, 4.084, 7.983], [7.471, 1.256, 10.295], [4.033, 6.313, 12.492], [7.069, 5.819, 14.17], [0.804, 2.415, 11.202], [6.264, 4.364, 6.224], [3.983, 6.389, 10.892], [9.711, 10.292, 9.579], [0.096, 5.449, 10.34], [4.898, 4.13, 8.896], [9.778, 1.804, 11.212], [6.743, 2.852, 5.774], [3.355, 4.049, 6.357], [0.719, 3.733, 12.116], [0.94, 9.397, 7.607], [4.732, 4.597, 5.669], [8.635, 9.6, 5.756], [7.418, 8.438, 9.677], [4.622, 9.56, 21.965], [3.428, 7.802, 20.059], [5.676, 2.545, 18.104], [8.491, 4.319, 20.18], [4.538, 4.278, 18.251], [7.391, 0.814, 23.725], [2.093, 9.558, 21.759], [0.851, 2.56, 23.347], [7.39, 7.816, 23.737], [3.234, 2.61, 18.081], [7.39, 4.309, 23.731], [4.947, 4.314, 23.774], [4.522, 0.866, 18.439], [4.947, 7.808, 23.776], [4.626, 2.562, 21.96], [5.274, 10.093, 14.037], [8.205, 5.539, 17.91], [10.023, 9.339, 15.68], [8.41, 2.682, 18.162], [5.779, 6.579, 18.434], [6.096, 2.561, 23.354], [9.869, 9.56, 21.968], [1.31, 5.941, 16.154], [0.685, 4.295, 20.039], [7.254, 5.978, 19.649], [4.949, 0.813, 23.776], [7.342, 6.069, 21.776], [6.094, 9.56, 23.357], [4.85, 7.8, 16.056], [8.696, 9.648, 17.997], [7.048, 2.587, 19.635], [0.845, 6.061, 23.35], [1.871, 2.591, 19.581], [1.889, 9.482, 19.722], [3.267, 0.849, 20.105], [3.508, 7.81, 22.245], [6.09, 6.061, 23.357], [0.501, 2.752, 17.992], [5.954, 4.358, 19.758], [8.755, 7.812, 22.258], [2.58, 4.805, 15.184], [7.34, 9.562, 21.772], [4.236, 7.828, 18.106], [4.624, 6.062, 21.957], [10.203, 4.314, 23.778], [8.534, 0.806, 20.072], [2.144, 7.814, 23.723], [5.751, 9.385, 18.218], [9.871, 6.064, 21.964], [1.79, 6.057, 19.628], [7.33, 9.668, 19.596], [3.231, 4.36, 20.005], [3.51, 4.312, 22.242], [6.03, 0.788, 19.855], [2.15, 7.52, 15.25], [2.097, 2.563, 21.759], [4.605, 0.55, 16.461], [2.144, 4.308, 23.716], [5.833, 9.652, 15.868], [3.512, 0.811, 22.242], [8.758, 4.313, 22.257], [10.204, 0.812, 23.776], [9.873, 2.564, 21.964], [0.849, 9.558, 23.349], [0.512, 5.734, 17.999], [8.761, 0.812, 22.254], [2.144, 0.808, 23.713], [8.033, 7.823, 20.087], [9.753, 4.26, 18.552], [2.094, 6.067, 21.763], [10.202, 7.809, 23.781], [7.346, 2.566, 21.77], [10.159, 6.172, 15.279], [6.894, 6.161, 16.318], [3.882, 6.351, 14.572], [4.023, 2.834, 14.946], [7.509, 3.351, 13.507], [0.816, 0.676, 19.524], [3.072, 6.118, 17.939], [0.238, 7.859, 13.976], [5.148, 4.864, 16.377], [7.501, 8.184, 16.145], [7.645, 0.12, 15.841], [9.71, 1.041, 18.257], [0.836, 7.85, 19.658], [2.133, 10.203, 15.521], [8.587, 10.343, 13.13], [0.912, 6.352, 12.695]]}, "structure_after_r2SCAN": {"cell_angstrom": [10.5, 10.5, 29.0], "elements": "O O O O Si O O Si Si Si O O Si O O O O Si Si O O O O O Si Si O Si O O O O O Si Si Si O Si Si Si Si O O O O O O Si O O O O O O O O O O Si Si Si O O Si O O Si O O O Si O O O O O Hf O O Hf O O O O Hf O O O O O O O Hf O Hf O Hf O O Hf O O Hf Hf Hf Hf O Hf Hf O O Hf O O Hf O O O O O O Hf Hf O Hf O O O O O Hf Hf Hf O O Hf O Hf O O Hf O O O O Lu Lu Tl Tl O O Lu O O O Lu O Tl Tl O", "tags": "1011010000011000100100010110010101111111100011011001010111101110100100012111122221221221111122111222111211122112121221212111211212122222122112221111111111111111", "positions_angstrom": [[2.551, 6.646, 10.23], [8.428, 9.501, 7.366], [1.185, 2.568, 9.601], [3.559, 10.003, 18.018], [6.46, 1.243, 5.889], [7.172, 6.811, 11.643], [7.334, 5.438, 5.606], [0.918, 10.482, 6.403], [5.293, 10.36, 8.134], [8.407, 6.592, 6.065], [3.147, 2.494, 5.972], [9.04, 5.213, 12.574], [6.458, 8.014, 10.851], [2.041, 4.934, 5.942], [6.105, 4.55, 7.856], [6.341, 0.931, 7.482], [5.213, 0.106, 9.705], [0.314, 2.493, 8.216], [7.405, 8.448, 8.061], [1.845, 9.968, 10.131], [0.814, 1.424, 7.126], [8.409, 8.034, 5.234], [5.873, 8.886, 7.673], [4.641, 5.08, 10.151], [0.693, 5.272, 6.81], [5.151, 10.284, 12.506], [5.5, 1.29, 11.937], [3.574, 0.929, 6.018], [9.287, 2.164, 8.609], [5.332, 2.725, 9.611], [3.861, 0.274, 7.493], [3.616, 9.937, 12.16], [2.281, 0.068, 5.505], [0.609, 9.43, 9.221], [9.049, 9.715, 16.272], [0.081, 5.232, 11.912], [8.942, 7.723, 13.459], [1.066, 6.542, 9.6], [9.031, 1.208, 9.88], [8.02, 6.483, 12.997], [2.076, 10.259, 11.728], [7.872, 6.982, 7.557], [10.147, 10.115, 5.455], [5.003, 0.852, 5.219], [6.237, 9.242, 11.891], [0.274, 7.944, 9.711], [0.218, 3.897, 7.475], [5.889, 1.434, 10.365], [1.842, 1.385, 11.896], [9.927, 5.966, 6.039], [1.153, 6.205, 8.038], [5.021, 7.598, 10.258], [7.592, 0.254, 5.229], [1.107, 9.477, 12.728], [3.555, 4.084, 7.983], [7.483, 1.205, 10.247], [4.156, 6.411, 12.442], [6.971, 6.068, 14.184], [0.806, 2.401, 11.191], [6.264, 4.364, 6.224], [4.04, 6.423, 10.852], [9.784, 10.308, 9.587], [0.096, 5.441, 10.303], [4.898, 4.13, 8.896], [9.782, 1.811, 11.198], [6.743, 2.852, 5.774], [3.355, 4.049, 6.357], [0.706, 3.722, 12.12], [0.94, 9.397, 7.607], [4.732, 4.597, 5.669], [8.635, 9.6, 5.756], [7.461, 8.501, 9.672], [5.155, 10.043, 21.949], [3.926, 8.267, 20.04], [6.214, 3.008, 18.127], [9.04, 4.818, 20.158], [5.071, 4.724, 18.347], [7.924, 1.297, 23.709], [2.626, 10.041, 21.743], [1.384, 3.044, 23.331], [7.924, 8.299, 23.721], [3.771, 3.05, 18.132], [7.924, 4.792, 23.715], [5.481, 4.797, 23.758], [5.052, 1.327, 18.412], [5.48, 8.291, 23.76], [5.16, 3.046, 21.944], [5.419, 10.198, 14.08], [8.659, 6.0, 17.886], [10.457, 9.414, 15.601], [8.945, 3.174, 18.144], [6.205, 6.953, 18.5], [6.629, 3.044, 23.338], [10.402, 10.043, 21.952], [2.015, 6.128, 16.237], [1.2, 4.786, 20.014], [7.76, 6.439, 19.647], [5.482, 1.296, 23.76], [7.875, 6.552, 21.76], [6.628, 10.043, 23.341], [5.332, 8.12, 16.088], [9.163, 10.232, 17.856], [7.596, 3.04, 19.631], [1.379, 6.544, 23.334], [2.387, 3.084, 19.579], [2.431, 9.984, 19.703], [3.809, 1.288, 20.101], [4.041, 8.294, 22.229], [6.624, 6.545, 23.341], [1.051, 3.3, 17.931], [6.505, 4.786, 19.828], [9.288, 8.295, 22.242], [3.232, 4.996, 15.24], [7.874, 10.045, 21.756], [4.732, 8.263, 18.09], [5.158, 6.546, 21.941], [10.736, 4.798, 23.762], [9.078, 1.274, 20.039], [2.677, 8.297, 23.707], [6.259, 9.779, 18.209], [10.404, 6.547, 21.948], [2.269, 6.575, 19.637], [7.862, 10.136, 19.543], [3.739, 4.853, 20.025], [4.044, 4.795, 22.226], [6.566, 1.23, 19.816], [2.593, 7.645, 15.135], [2.631, 3.046, 21.743], [5.256, 1.03, 16.429], [2.677, 4.791, 23.7], [6.289, 9.993, 15.818], [4.046, 1.294, 22.226], [9.292, 4.796, 22.241], [10.737, 1.295, 23.76], [10.407, 3.048, 21.948], [1.382, 10.041, 23.333], [0.987, 6.332, 18.026], [9.294, 1.295, 22.238], [2.677, 1.292, 23.697], [8.541, 8.3, 20.041], [10.277, 4.799, 18.507], [2.628, 6.55, 21.747], [10.735, 8.292, 23.765], [7.879, 3.05, 21.754], [10.753, 5.988, 15.407], [7.261, 6.547, 16.337], [4.51, 6.489, 14.49], [5.178, 3.185, 14.957], [9.887, 3.831, 14.628], [1.356, 1.183, 19.492], [3.534, 6.539, 17.929], [0.541, 7.81, 13.99], [5.61, 5.234, 16.484], [7.929, 8.542, 16.256], [8.12, 0.369, 15.529], [10.253, 1.554, 18.231], [1.337, 8.378, 19.724], [2.513, 10.292, 15.321], [8.858, 10.259, 12.956], [0.962, 6.316, 12.618]]}, "run_times": ["melt and quench of 2 cells with the learned potential PET-MAD, 64 runs (160 atoms): 1,968 to 5,215 s each on 4 vCPUs (AMD EPYC, Intel Xeon).", "r²SCAN relaxation, 125 runs (160 atoms): 128 to 1,288 s each on 16 vCPUs (AMD EPYC, Intel Xeon).", "HSE06 single point, 4 runs (160 atoms): 514 to 918 s each on 16 vCPUs (AMD EPYC, Intel Xeon)."]}